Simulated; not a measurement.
{"formula": "Pb2V2O5(SeO3)2", "space_group": "P-1", "property": "relaxed structure and ground state", "method": {"name": "SCAN", "program": "VASP 6.6.1", "in_general": "The crystal is relaxed with density functional theory in VASP, a plane-wave PAW code, using SCAN, a meta-GGA functional, with spin. DFT starts from a learned potential's guess (PET-MAD or PET-OMat) where that lies near the starting structure, and from the starting structure too where the guess goes far. A few collinear magnetic orders are tried wherever a moment survives, and the relaxation keeps the starting symmetry unless such an order lowers it. All this is at 0 K, for perfectly ordered crystals, without zero-point energy, spin–orbit coupling, a Hubbard U or long-range dispersion forces. VASP gives the energies, forces and stresses, and our own optimiser moves the atoms and the cell, with the stress corrected for the finite cutoff.", "caveats": ["Spin–orbit coupling, which is left out, may narrow this gap. In our tests on 186 insulators with lead, pooled over methods from PBE and r²SCAN to hybrids and G₀W₀, it took 0.3 eV off the gap in the median, and up to 1.4."]}, "structure": {"cell": {"a": 6.838, "b": 7.173, "c": 9.84, "alpha": 96.64, "beta": 93.44, "gamma": 95.56}, "sites": [["Pb", "2i", 0.1297, 0.4493, 0.2529], ["Pb", "2i", 0.1751, 0.1436, 0.8951], ["V", "2i", 0.3338, 0.944, 0.2472], ["V", "2i", 0.3403, 0.8385, 0.5503], ["Se", "2i", 0.3355, 0.6611, 0.9515], ["Se", "2i", 0.3398, 0.4031, 0.5988], ["O", "2i", 0.1181, 0.7505, 0.9221], ["O", "2i", 0.1202, 0.7305, 0.5315], ["O", "2i", 0.1349, 0.7833, 0.2257], ["O", "2i", 0.2288, 0.3965, 0.7464], ["O", "2i", 0.2575, 0.1227, 0.1763], ["O", "2i", 0.2674, 0.4709, 0.0365], ["O", "2i", 0.3328, 0.0234, 0.4332], ["O", "2i", 0.3663, 0.9735, 0.7079], ["O", "2i", 0.4476, 0.702, 0.3706], ["O", "2i", 0.4521, 0.8205, 0.0889], ["O", "2i", 0.4626, 0.6307, 0.6251]], "relaxed_in": "SCAN", "starting_structure": "a measured one from the Crystallography Open Database", "before_relaxation": {"space_group": "P-1", "cell": {"a": 6.832, "b": 7.181, "c": 9.857, "alpha": 96.03, "beta": 93.66, "gamma": 95.45}, "sites": [["Pb", "2i", 0.1366, 0.4492, 0.2531], ["Pb", "2i", 0.1778, 0.1435, 0.8967], ["V", "2i", 0.3343, 0.9421, 0.2479], ["V", "2i", 0.3427, 0.8411, 0.5517], ["Se", "2i", 0.3335, 0.6621, 0.953], ["Se", "2i", 0.3416, 0.403, 0.6021], ["O", "2i", 0.1173, 0.7511, 0.9223], ["O", "2i", 0.1202, 0.7345, 0.5298], ["O", "2i", 0.1332, 0.785, 0.2276], ["O", "2i", 0.2287, 0.3922, 0.7468], ["O", "2i", 0.2608, 0.1207, 0.175], ["O", "2i", 0.2685, 0.4733, 0.0389], ["O", "2i", 0.3345, 0.0283, 0.4327], ["O", "2i", 0.3615, 0.972, 0.7088], ["O", "2i", 0.4472, 0.7025, 0.3676], ["O", "2i", 0.451, 0.8193, 0.0872], ["O", "2i", 0.4632, 0.6279, 0.6275]]}}, "values": {"volume_Å3_per_atom": 14.0, "density_g_per_cm3": 5.93, "formation_energy_eV_per_atom": -1.703, "band_gap_eV": 2.68, "least_direct_gap_eV": 2.73, "magnetic_order": "none"}, "measured": ["Measured at an unlisted temperature: a = 6.832 Å, b = 7.181 Å, c = 9.857 Å, α = 96.03°, β = 93.66° and γ = 95.45° (Li et al., Inorganic Chemistry, 2010; COD 4315913). The relaxed volume is 0.3% smaller. In the measured cell, the relaxed fractional coordinates put every atom within 0.05 Å of its measured place."], "notes_on_the_results": {"notes": ["Relaxed Pb₂V₂O₅(SeO₃)₂: space group P-1, 34 atoms in the primitive cell, 14.00 Å³ per atom, 5.93 g/cm³", "Neighbours: Pb1 has 6 O at 2.39 to 2.79 Å [2 more O at 3.10 to 3.12 Å]. Pb2 has 8 O at 2.47 to 2.87 Å [1 more O at 3.35 Å]. V1 has 6 O (5 at 1.64 to 2.09 and 1 at 2.39 Å) [VO₆ octahedron, uneven bonds, angles 72 to 103°]. V2 has 6 O at 1.61 to 2.34 Å [VO₆ octahedron, uneven bonds, angles 76 to 108°]. Se1 and Se2 have 3 O at 1.68 to 1.76 Å [SeO₃ trigonal pyramid]. O1 has 1 Se at 1.70 Å and 3 Pb (1 at 2.55, 1 at 2.85 and 1 at 2.87 Å). O2 has 1 V at 1.61 Å. O3 has 1 V at 1.68 Å and 2 Pb at 2.44 and 2.50 Å. O4 has 1 Se at 1.68 Å and 2 Pb at 2.47 and 2.79 Å. O5 has 1 V at 1.64 Å and 2 Pb at 2.62 and 2.82 Å. O6 has 1 Se at 1.72 Å and 2 Pb at 2.39 and 2.59 Å. O7 has 3 V (1 at 1.85, 1 at 1.86 and 1 at 2.34 Å, the nearest two 117° apart). O8 has 2 V at 1.72 and 2.09 Å (107° apart) and 1 Pb at 2.58 Å. O9 has 1 Se at 1.73 Å, 2 V at 2.13 and 2.39 Å and 1 Pb at 2.79 Å. O10 has 1 Se at 1.76 Å, 1 V at 1.96 Å (Se–O–V 128°) and 1 Pb at 2.53 Å. O11 has 1 Se at 1.75 Å and 1 V at 1.97 Å (Se–O–V 120°). The shortest V–V distance is 3.07 Å, Pb–V 3.64 Å and Pb–Pb 3.86 Å.", "Formation energy: −1.703 eV per atom, from fcc Pb (space group Fm-3m), bcc V (space group Im-3m, ferromagnetic in SCAN, unlike the real metal), trigonal Se (space group P3_121) and O₂ molecules.", "Magnetism: no moments survive from a start with parallel spins.", "Band gap (SCAN): 2.68 eV, indirect, from a point near k = (0.32, 0.11, −0.43) to a point near k = (−0.4, 0.4, 0.33). The least direct gap is 2.73 eV, at a point near k = (0.46, 0.33, −0.57). Spin–orbit coupling, which is left out, may narrow this gap. In our tests on 186 insulators with lead, pooled over methods from PBE and r²SCAN to hybrids and G₀W₀, it took 0.3 eV off the gap in the median, and up to 1.4. Here k is in the reciprocal axes of the conventional cell."]}, "run_times": {"this_calculation": ["The learned potential PET-OMat, first guess at the structure, which DFT may not use (34 atoms): 12 s on 4 vCPUs (AMD EPYC).", "VASP, SCAN single point, 2 runs (34 atoms): 16 min (60 k-points) and 27 min (12 k-points, spin-polarised, light settings) on 16 vCPUs (AMD EPYC).", "The learned potential PET-OMat, finite-difference Hessian to precondition DFT's relaxation (34 atoms): 18 s on 4 vCPUs (AMD EPYC).", "VASP, SCAN relaxation (34 atoms, 12 k-points, 4 steps): 31 min on 16 vCPUs (AMD EPYC).", "VASP, SCAN single point with band energies (34 atoms, 24 k-points, bands at 153 k-points): 59 min on 16 vCPUs (AMD EPYC).", "Together these used 35 vCPU-hours."]}}